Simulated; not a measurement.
{"formula": "ZnV2O6", "space_group": "C2/m", "property": "point defect", "of": {"defect": "interstitial V"}, "method": {"name": "DD-RSH-CAM supercell at one k-point, with the atoms relaxed from where r²SCAN left them after a search in PBEsol, and corrected for its size, with r²SCAN's changes of energy in a larger supercell of 144 atoms", "program": "VASP 6.6.1, with our DFT code for the band gap and the permittivities, and pydefect 0.10.1 for the correction", "known_error": "This sort of defect wasn't checked systematically, but donors' levels deeper than 0.1 eV were 0.4 eV from measured ones on average, and anion vacancies' 0.2 eV; those tests had no larger supercell and no relaxation in the hybrid."}, "notes": ["Charges from +5 to +1 were calculated, in a supercell of 72 atoms whose images lie 9.6 Å apart. There, at one mean-value k-point, away from Γ, VASP relaxed 44 defect structures with PBEsol, and then, with r²SCAN, the best at each charge that the defect held. A relaxation stops, often at its first step in the second functional, once it is predicted to gain under 4 meV more in the first or 8 meV in the second, and that gain is counted. One that runs out of steps may have up to 50 meV left. The size correction (after Kumagai and Oba) uses a static permittivity of 10 to 27 by axis.", "Only its likeliest places were calculated, so a lower one may have been missed. Only the nearest neighbours are listed, so longer bonds may be left out.", "The remaining notes are on the crystal's structure and ground state.", "A measured crystal that otherwise matches it is reported with a distortion to a lower symmetry, which the calculated one lacks.", "In our tests on thirteen oxides of pentavalent V, the gap in r²SCAN was from 13% narrower than the measured one to 30% wider, and more often wider."], "structure": {"cell": {"a": 9.265, "b": 3.478, "c": 6.632, "beta": 110.34}, "sites": [["Zn", "2a", 0, 0, 0], ["V", "4i", 0.1958, 0, 0.6607], ["O", "4i", 0.0379, 0, 0.7276], ["O", "4i", 0.3059, 0, 0.4325], ["O", "4i", 0.3458, 0, 0.8888]], "relaxed_in": "r²SCAN", "starting_structure": "a calculated one from the Materials Project"}, "values": {"host_band_gap_eV": 5.21, "stable_charges": [5, 4, 2, 1, 0], "further_charges_may_be_stable": true, "transition_levels": [{"charges": "+5/+4", "above_valence_band_eV": 1.54, "below_conduction_band_eV": 3.67}, {"charges": "+4/+2", "above_valence_band_eV": 1.74, "below_conduction_band_eV": 3.46}, {"charges": "+2/+1", "above_valence_band_eV": 3.27, "below_conduction_band_eV": 1.93}, {"charges": "+1/0", "above_valence_band_eV": null, "below_conduction_band_eV": null}], "capture_of_a_carrier": {"charge_before": 1, "captures": "hole", "zero_phonon_line_eV": 3.27, "relaxation_energy_eV": 2.16, "mean_phonon_energy_meV": null, "huang_rhys_factor": null, "classical_barrier_to_nonradiative_capture_eV": null, "emission_peak_if_radiative_eV": 1.11, "emission_width_at_300_K_eV": 0.9}}, "ground_state": {"method": "r²SCAN", "program": "our DFT code", "energy_above_hull_meV_per_atom": 4, "magnetic_order": "none"}, "repeats": [{"of": "the study of a defect in DD-RSH-CAM", "report": ["Where the record gives no value, any figure that this repeat has for it isn't a value either.", "Our DFT code repeated one DD-RSH-CAM run for each charge that counts, on the structure that was picked from VASP's runs, with its own PAW files. Counting from the valence-band top, it has (+5/+4) at 1.69 eV (1.54 eV); (+4/+2) at 2.04 eV (1.74 eV); (+2/+1) at 3.88 eV (3.27 eV); (+1/0) not settled (not settled). The defect's emission peaks at 1.45 eV (1.11 eV). The band is 0.96 eV wide (0.90 eV) at 300 K, but that keeps the phonons' energy from VASP's forces. The light is that of the transition that was picked from VASP's levels, and its relaxation is 2.43 eV (2.16 eV). VASP's values are in brackets. The relaxations, the gap, the step from the supercell's k-point to the true valence-band top and the permittivity weren't repeated. Our DFT code's orbitals weren't examined, so VASP's runs decide which states count. The larger supercell wasn't repeated, so our DFT code's energies are the first one's, with the changes that VASP found in the larger.", "The repeat doesn't remove any doubt that the notes give."], "run_times": {"this_calculation": ["Our DFT code, DD-RSH-CAM single point, 7 runs (1 k-point): from 3.8 min (73 atoms, charged cell) to 40 min (73 atoms, spin-polarised, charged cell) on 16 vCPUs (AMD EPYC), summing to 1.8 h.", "pydefect, finite-size charge corrections, 6 runs: 2 to 4 s each on 4 vCPUs (AMD EPYC), summing to 15 s.", "Our DFT code, r²SCAN single point with band energies (9 atoms, 240 k-points, bands at 26 k-points): 12 s on 4 vCPUs (AMD EPYC).", "Together these used 28 vCPU-hours."]}}], "notes_on_the_results": {"notes": ["VASP then relaxed the perfect cell and five of the defect's structures in DD-RSH-CAM, on the same lattice. The perfect cell's atoms moved by up to 0.09 Å, which gained 1.26 eV, and the defect's structures were given the same moves beforehand. The valence-band top is the perfect cell's highest level, moved by r²SCAN's step from its k-point to the true top. The gap of 5.21 eV is DD-RSH-CAM's by our DFT code on r²SCAN's structure, plus the 0.34 eV by which relaxing widened it at the cell's k-point. DD-RSH-CAM's share of exact exchange falls from 100% at short range to 19% at long range, which is the inverse of the crystal's electronic permittivity, and is half way between at 0.3 Å. Where a band edge is made of d levels whose shell isn't full, DD-RSH-CAM's gap can be far too wide: by 1 to 3 eV in the monoxides from MnO to NiO (Liu et al., 2020, J. Phys.: Condens. Matter 32, 015502). In our tests it is 0.7 eV too wide in TiO₂, whose shell is empty, and in LiCoO₂, whose cobalt has no moment, it is 6.5 eV where HSE06 gives 4.2.", "With r²SCAN, VASP also relaxed the states that are stable or nearly so in a larger supercell, of 144 atoms whose images lie 12.6 Å apart, and corrected them likewise. That changed their energies by −0.16 eV at +5, −0.08 eV at +4, +0.09 eV at +3, +0.06 eV at +2 and +0.09 eV at +1. DD-RSH-CAM wasn't run in that cell, and its energies at those charges are given the same changes.", "As the Fermi level rises through the gap, the defect's charge goes from +5 to +4, then +2, then +1, then 0. (+5/+4) lies 1.54 eV above the valence-band top and 3.67 eV below the conduction-band bottom. (+4/+2) lies 1.74 eV above the valence-band top and 3.46 eV below the conduction-band bottom. It takes more than one electron at once (negative U), and there the charge +3 lies 0.17 eV higher. (+2/+1) lies 3.27 eV above the valence-band top and 1.93 eV below the conduction-band bottom. (+1/0) isn't settled: at a charge of 0, a further electron may well be held like the one before it, but this method can't show by how much. It isn't known whether the defect can turn negative.", "Counting from the valence-band top, the study from r²SCAN's energies, in HSE06's gap of 3.8 eV, has (+5/+4) at 1.73 eV; (+4/+2) at 2.05 eV; (+2/+1) at 3.25 eV; (+1/0) not settled. That puts (+5/+4) 2.09 eV, (+4/+2) 1.76 eV and (+2/+1) 0.57 eV below HSE06's conduction-band bottom. Not all of that study's levels are settled.", "At a charge of +2, with three unpaired electrons and 88% of the atoms' spin on three V, it has 4 O at 1.64 to 1.89 Å, and one O atom has moved 0.7 Å towards it. At a charge of +4, with one unpaired electron and 84% of the atoms' spin on one V, it has 4 O at 1.61 to 1.89 Å, and one O atom has moved 0.7 Å towards it. At a charge of +1, with two unpaired electrons and 93% of the atoms' spin on three V, it has 5 O at 1.77 to 2.04 Å, and one Zn atom has moved 1.0 Å away from it. At a charge of +5, it has 4 O at 1.61 to 1.85 Å.", "The defect's own relaxation in DD-RSH-CAM gained 0.43 eV at +5, 0.68 eV at +4, 0.49 eV at +3, 0.96 eV at +2 and 1.29 eV at +1.", "At a charge of +1 the defect can capture a hole from the valence-band top, which frees 3.27 eV. The atoms then rearrange, by 24.4 amu^½ Å in mass-weighted distance, and give 2.16 eV to phonons, so the emission peaks at 1.11 eV. Of that relaxation, 0.34 eV is the correction for the cell's size, mostly for the ions' polarisation beyond it. The motion and its forces are only those within the cell. An atom moves by 1.5 Å or more, so that distance is too long if a like site lies nearer. By the forces that set off that motion, the phonons' mean energy is 52 meV, and so the Huang–Rhys factor is 41. That makes the band 0.79 eV wide at half its height in the cold, and 0.90 eV at 300 K. The two states' parabolas cross 0.14 eV up, which is the classical barrier to capture without light. Any error in DD-RSH-CAM's gap passes into these energies. One pair of parabolas doesn't describe so long a move, so the phonons' energy, the Huang–Rhys factor and the barrier can't be trusted. This isn't the light of a transition within V's own d or f shells, which wasn't calculated. This hybrid's light wasn't checked against measurement.", "Where V has a partly filled d or f shell, its levels are less sure, since its starting structures and spins are r²SCAN's, and a hybrid too can misplace such a shell. At a charge of +5 the correction for the cell's size is 3.0 eV. It takes the charge as a point, and hasn't been tested here at so high a charge, so what rests on that state is less sure than usual."]}, "run_times": {"this_property": ["Our DFT code, r²SCAN DFPT permittivity and Born charges with their ground state (9 atoms, 144 k-points, further k-points of its own for the field's response): 7 s on 16 vCPUs (AMD EPYC).", "Our DFT code, RPA@r²SCAN dielectric matrix at one q-point with its ground state (9 atoms, 9 k-points, 899 empty bands, 150 eV screening cutoff): 14 s on 16 vCPUs (AMD EPYC).", "Our DFT code, DD-RSH-CAM single point (9 atoms, 108 k-points): 35 s on 16 vCPUs (AMD EPYC).", "Our DFT code, DD-RSH-CAM's screened stand-in single point with band energies (9 atoms, 108 k-points, bands at 6 k-points): 62 s on 16 vCPUs (AMD EPYC).", "Our DFT code, r²SCAN single point (9 atoms, 108 k-points): 6 s on 4 vCPUs (AMD EPYC).", "Our DFT code, HSE06 single point with band energies (9 atoms, 108 k-points, bands at 6 k-points): 59 s on 16 vCPUs (AMD EPYC).", "Our DFT code, r²SCAN single point with band energies (9 atoms, 240 k-points, bands at 4 k-points): 9 s on 4 vCPUs (AMD EPYC).", "Our DFT code, r²SCAN DFPT Γ-point phonons, permittivity and Born charges with their ground state (9 atoms, 144 k-points, further k-points of its own for the field's response): 16 s on 16 vCPUs (AMD EPYC).", "pydefect, finite-size charge corrections, 64 runs: 1 to 4 s each on 4 vCPUs, summing to 2.7 min.", "Its runs, timed or not, include those on the perfect crystal, and the semilocal search for the defect's structures."]}}